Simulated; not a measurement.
{"formula": "GaSbO4", "space_group": "P2_1/c", "property": "lattice thermal conductivity", "of": {"temperature_K": 300}, "method": {"name": "the phonons' Boltzmann equation with three-phonon, four-phonon and isotope scattering, and wave-like tunnelling between branches, on forces from r²SCAN", "program": "The DFT code, phono3py 4.13 and FourPhonon 1.3, with our own scripts for the force constants", "known_error": "In our test of r²SCAN near 300 K on 44 crystals that are bonded in three dimensions, it lay typically 13% above single crystals' measured values and 50% above polycrystals', and one in ten was off by a factor of 2."}, "notes": ["The conductivity is a mean over directions, for the perfect lattice as it is at 0 K, whether or not that survives to this temperature.", "The force constants were fitted to the forces in 118 randomly displaced supercells, with Born charges found by perturbation theory with r²SCAN.", "The strongest bonds set the cubic forces' share, which says little of a loosely held atom.", "The carriers' medians are weighted by the heat that each mode carries, and that of the free path needn't be the product of the other two. These medians follow whichever modes still carry the heat, so more scattering can raise them.", "Branches are counted from the lowest at each wavevector.", "The phonons' mesh has 729 wavevectors, and a listed mode's share of the heat is that of all its equivalent wavevectors together. The modes nearest Γ also stand for the longer waves that the mesh misses, so their shares, and those of the lowest frequencies, depend on the mesh.", "Tunnelling between branches is in the conductivity, and is left out of the shares of the heat and of the medians.", "The grains' walls are taken to scatter every phonon. The values by axis within one grain include tunnelling.", "The crystal is taken as perfectly ordered, and any mixing of its elements on one kind of site, as in a solid solution, would usually lower the conductivity, and greatly if their masses differ widely.", "An element's sites are numbered in the order in which the structure lists them.", "Wavevectors q are in the reciprocal axes of the conventional cell.", "The values leave out spin–orbit coupling.", "The remaining notes are on the crystal's structure and ground state.", "The gap in r²SCAN is typically 20 to 30% too narrow, by our tests."], "structure": {"cell": {"a": 5.514, "b": 4.626, "c": 5.552, "beta": 113.59}, "sites": [["Ga", "2a", 0, 0, 0], ["Sb", "2d", 0.5, 0, 0.5], ["O", "4e", 0.1561, 0.193, 0.3457], ["O", "4e", 0.3465, 0.6982, 0.6528]], "relaxed_in": "r²SCAN", "starting_structure": "a calculated one from the Alexandria database"}, "values": {"conductivity_W_per_m_K": 20, "conductivity_by_axis_W_per_m_K": {"a": 19, "b": 17, "c": 21}, "principal_conductivities_W_per_m_K": [17, 17, 26], "isotopically_pure_conductivity_W_per_m_K": 20, "conductivity_in_100_nm_grains_W_per_m_K": 12, "conductivity_by_axis_within_one_100_nm_grain_W_per_m_K": {"a": 12, "b": 10, "c": 13}, "frequency_below_which_heat_is_carried_in_100_nm_grains_cm-1": {"50%": 128, "90%": 292}, "percent_of_heat_by_the_lowest_three_branches_in_100_nm_grains": 56, "lattice_thermal_diffusivity_mm2_per_s": 7.2, "isochoric_heat_capacity_MJ_per_m3_K": 2.77, "heat_carriers": {"median_free_path_nm": 46, "median_speed_km_per_s": 3.8, "median_lifetime_ps": 11, "percent_of_heat_capacity_that_carries_half_the_heat": 1.7}, "frequency_below_which_heat_is_carried_cm-1": {"50%": 102, "90%": 236}, "percent_of_heat_by_frequency_cm-1": {"0 to 50": 15, "50 to 100": 34, "100 to 150": 23, "150 to 200": 12, "200 to 250": 8, "250 to 300": 3, "300 to 350": 3, "over 350": 3}, "percent_of_heat_by_branch": {"1": 30, "2": 19, "3": 22, "4": 2, "5": 4, "6": 3, "7 to 36": 20}, "modes_that_carry_the_most_heat": [{"branch": 3, "at": "q = (1/9, 0, 0)", "equivalent_wavevectors": 2, "frequency_cm-1": 59, "speed_km_per_s": 8.1, "lifetime_ps": 68, "percent_of_heat": 3.3}, {"branch": 3, "at": "q = (0, 0, 1/9)", "equivalent_wavevectors": 2, "frequency_cm-1": 58, "speed_km_per_s": 8.0, "lifetime_ps": 68, "percent_of_heat": 3.2}, {"branch": 1, "at": "q = (0, 1/9, 0)", "equivalent_wavevectors": 2, "frequency_cm-1": 33, "speed_km_per_s": 4.0, "lifetime_ps": 120, "percent_of_heat": 1.8}, {"branch": 1, "at": "q = (1/9, 1/9, −1/9)", "equivalent_wavevectors": 4, "frequency_cm-1": 31, "speed_km_per_s": 2.8, "lifetime_ps": 160, "percent_of_heat": 1.6}, {"branch": 1, "at": "q = (1/9, 1/9, 0)", "equivalent_wavevectors": 4, "frequency_cm-1": 39, "speed_km_per_s": 3.9, "lifetime_ps": 72, "percent_of_heat": 1.5}, {"branch": 3, "at": "q = (0, 1/9, 1/9)", "equivalent_wavevectors": 4, "frequency_cm-1": 83, "speed_km_per_s": 7.4, "lifetime_ps": 20, "percent_of_heat": 1.5}, {"branch": 1, "at": "q = (1/9, 0, −1/9)", "equivalent_wavevectors": 2, "frequency_cm-1": 33, "speed_km_per_s": 4.1, "lifetime_ps": 110, "percent_of_heat": 1.4}, {"branch": 3, "at": "q = (1/9, 1/9, 1/9)", "equivalent_wavevectors": 4, "frequency_cm-1": 115, "speed_km_per_s": 7.7, "lifetime_ps": 21, "percent_of_heat": 1.4}], "heat_capacity_weighted_anharmonic_linewidth_percent_of_frequency": 1.1, "cubic_forces_at_classical_thermal_displacements_percent_of_harmonic": 12, "four_phonon_percent_of_heat_carrying_phonons_scattering": 5, "tunnelling_percent_of_conductivity": 2}, "ground_state": {"method": "r²SCAN", "program": "dft", "energy_above_hull_meV_per_atom": 0, "magnetic_order": "none"}, "notes_on_the_results": {"notes": ["The direction of the lowest principal value lies along b.", "The conductivity would be 5% higher without four-phonon scattering, and 2% higher in the relaxation-time approximation.", "Our own correction for the longest sound waves, which phono3py's mesh samples poorly, gives 11% of the conductivity.", "By the fitted force constants, the lowest optical mode at Γ is 131 cm⁻¹, with 100% of its kinetic energy on O (62% on O2 and 38% on O1); and the lowest mode of the waves that double the cell, at q = (1/2, 0, 0), is 97 cm⁻¹, moving the atoms mostly along c, with 82% of its kinetic energy on Sb and 18% on O (14% on O2). A mode can be low because its atoms are heavy, so these shares needn't show which atom is held most loosely.", "A separate calculation of its harmonic spectrum, by frozen waves, found no imaginary mode at its own wavevectors."]}, "run_times": {"this_property": ["Drawing of randomly displaced supercells: 2 s on 4 vCPUs (AMD EPYC).", "r²SCAN single point, 100 runs: from 4 s (60 atoms, 8 k-points) to 35 s (60 atoms, 36 k-points) on 16 vCPUs, summing to 19 min.", "r²SCAN single point, 22 runs (36 atoms): from 20 s to 49 s (both of those: 18 k-points) on 4 vCPUs (Intel Xeon), summing to 11 min.", "r²SCAN DFPT permittivity and Born charges with their ground state (12 atoms, 120 k-points, further k-points of its own for the field's response): 26 s on 16 vCPUs (AMD EPYC).", "phono3py and FourPhonon, phonon Boltzmann transport with three-phonon scattering and randomly sampled four-phonon processes, after a fit of force constants to given forces (12 atoms, 729 three-phonon q-points): 6.5 min on 16 vCPUs (AMD EPYC).", "Together these used 7.7 vCPU-hours."]}}